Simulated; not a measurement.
{"molecule": "Mo(NtBu)2F2", "what": "How bis(tert-butylimido)difluoromolybdenum ionises, takes up an electron and breaks into ions, in the gas", "formula": "C8H18F2MoN2", "ligands": {"NtBu": "tert-butylimido"}, "about": "Each species is calculated as one molecule in vacuum, in its lowest form found. Molecules are chosen to fill series, and some have never been made.", "series": ["The ions of Mo(NtBu)2X2, in the gas", "The ions of Mo(NtBu)ₙF2, in the gas", "The ions of Mo(NtBu)2Fₙ, in the gas", "Ions by the loss of NtBu from Mo(NtBu)2X2, in the gas", "Ions by the loss of NtBu from Mo(NtBu)2Fₙ, in the gas", "Ions by the loss of X from Mo(NtBu)2X2, in the gas", "Ions by the loss of F from Mo(NtBu)ₙF2, in the gas"], "method": {"program": "PySCF 2.15.1, with density fitting. Our own code converges most of its orbitals, by direct minimisation, moves the atoms, and does some of its sums in a faster order.", "structures": "Relaxed in ωB97X-D3(BJ) and def2-TZVP (def2-SVP on C and H past 12 atoms), with core potentials beyond Kr, and with diffuse s and p functions for an anion. Differences of its forces gave the harmonic vibrations. Hirshfeld's charges and spins rest on spherical, spin-restricted Hartree–Fock atoms in their ground configurations, with fractional fillings.", "search": "A neutral's shapes, conformers and spins were searched with the learned potential OrbMol-v2, and then with DFT. Each ion was relaxed in its likely spins, first in def2-SVP, from the neutral's structure, from forms that the potential proposed and, with up to 8 atoms, from stretched and bent ones. It's the lowest form that any start reached, even if its bonds changed. Other isomers weren't searched for, and may lie lower.", "energies": "Differences of single points on those structures, with all electrons and scalar relativity (X2C), in x2c-TZVPPall with diffuse s, p and d functions (on H, x2c-TZVPall with a diffuse s). Each electronic state is the lowest found in ωB97X-D3(BJ), and the other methods start from it. Open shells are unrestricted, and so is a singlet where that was found to lower it. The main method is ωB97M-V, whose VV10 term is added after convergence, and B2GP-PLYP is a double hybrid. Each species has the spin that is lowest in ωB97M-V, unless all three other functionals put another lower. PBE0, and r²SCAN more so, tend to spread a hole or an extra electron too widely, which makes such ions too stable. An anion counts only if it holds its electron, in ωB97M-V and at its own structure, since the energy of one that doesn't depends on the basis.", "shared_terms": "Every method's value includes the same spin–orbit shift, from two-component X2C with Boettger's screening, in a split-valence basis, with 30% exact and 70% non-collinear Slater exchange, whose spin part is scaled where a transition metal's spin would otherwise change. In tests that scaling itself lowered a state by up to 0.14 eV (2% of an ionisation energy), and which states had it isn't recorded. The shift can also miss much of a degenerate level's lowering, which matters most in small radicals of heavy metals. Adiabatic values and thresholds are for 0 K, with the same unscaled zero-point energies. Vertical ones have none. An affinity is positive where the anion lies below the neutral.", "neutrals_whose_search_was_refined_in_PBE0-D3(BJ)_in_dft": ["Mo(NtBu)2F2", "Mo(NtBu)2F"]}, "checks_against_measurements": ["On 24 measured vertical ionisation energies of transition metals' compounds (d⁰ and d¹⁰ halides and oxides, metallocenes and two carbonyls), ωB97M-V is off by a mean of 0.22 eV (2.3%), which passes the limit of 5% that was set beforehand, as do its trends. It had no case like this one, so this counts as unchecked.", "On 23 measured adiabatic ionisation energies of transition metals' compounds (small oxides, carbonyls, Cp compounds and three monofluorides), ωB97M-V is off by a mean of 0.22 eV (2.9%), which passes the limit of 5% that was set beforehand, as do its trends. It had no case like this one, so this counts as unchecked.", "On 36 measured adiabatic electron affinities of transition metals' compounds (mostly oxides and carbonyls, with only two halides), ωB97M-V is off by a mean of 0.20 eV (9.8%), which passes the limit of 12% that was set beforehand, as do its trends. It had no case like this one, so this counts as unchecked.", "On 14 measured vertical detachment energies (two thirds of them of metal halides' closed-shell anions), ωB97M-V is off by a mean of 0.13 eV (2.7%), but that is too few to judge. It gave no value for 1 more. Its mean signed error is -2.0%, and its largest is 0.22 eV. Its differences between related molecules are 17% off, and 5 of the 5 that are clearly not zero have the right sign. The other methods' mean errors are PBE0-D3(BJ) 11.1% on 14, r²SCAN-D4 15.0% on 14, B2GP-PLYP-D3(BJ) 5.4% on 14, CCSD(T) 1.2% on 14.", "On 16 measured thresholds of dissociative ionisation (of halomethanes, three hydrides and three carbonyls), ωB97M-V is off by a mean of 0.25 eV (2.1%), which passes the limit of 3% that was set beforehand, as do its trends. It had no case like this one, so this counts as unchecked.", "Vertical affinities and the other thresholds have no check of their own."], "check_of_the_search": "120 of these molecules, of up to 25 atoms, were drawn at random and calculated again from other starts, with twice the search. Of 63 main-group ones, 59 kept their ionisation energies and adiabatic affinity within 0.05 eV (about 0.5% of an ionisation energy), and in 1 a value changed by over 0.2 eV or only one search found the ion. Of 57 with a transition metal, 54 kept their ionisation energies and adiabatic affinity within 0.05 eV (about 0.5% of an ionisation energy), and in none a value changed by over 0.2 eV or only one search found the ion.", "check_in_a_second_code": "Psi4 1.11 repeated ωB97M-V's single points for 56 small molecules drawn at random, from its own first guess and with no search for the electronic state. Of 99 adiabatic ionisation energies and affinities, 88 agree within 0.02 eV (about 0.2% of an ionisation energy, or 1% of an affinity), and 9 differ by over 0.1 eV. In 8 of those Psi4's total energies are the higher, as they would be if it stopped in a higher state. The median difference is 0.3 meV. ", "doubts": ["Some of these results are doubtful; see the notes after them."], "ionisation": {"vertical_ionisation_energy": {"eV": {"ωB97M-V": 8.95, "PBE0-D3(BJ)": 8.71, "r²SCAN-D4": 8.54, "B2GP-PLYP-D3(BJ)": 9.43}, "agreement": "They agree on its sign, and span 0.89 eV (10% of ωB97M-V's).", "of_which_eV": {"spin–orbit": 0.0}}, "adiabatic_ionisation_energy": {"eV": {"ωB97M-V": 8.23, "PBE0-D3(BJ)": 8.0, "r²SCAN-D4": 7.86, "B2GP-PLYP-D3(BJ)": 8.69}, "agreement": "They agree on its sign, and span 0.83 eV (10% of ωB97M-V's).", "of_which_eV": {"zero-point": -0.05, "spin–orbit": 0.0}}, "the_ion's_relaxation_from_the_neutral's_structure_in_ωB97M-V_eV": -0.67, "the_orbital_that_is_emptied_in_ωB97M-V": {"percent_on": {"N 2p": 70, "C 2p": 13, "Mo 4d": 7}, "rms_radius_Å": 2.1, "without_that_electron_it_is_a": "doublet"}}, "attachment": {"vertical_electron_affinity": {"eV": {"ωB97M-V": 0.22, "PBE0-D3(BJ)": 0.09, "r²SCAN-D4": 0.09, "B2GP-PLYP-D3(BJ)": -0.31}, "agreement": "They disagree on its sign, and span 0.53 eV (241% of ωB97M-V's).", "of_which_eV": {"spin–orbit": 0.0}}, "adiabatic_electron_affinity": {"eV": {"ωB97M-V": 1.3, "PBE0-D3(BJ)": 1.13, "r²SCAN-D4": 1.05, "B2GP-PLYP-D3(BJ)": 0.88}, "agreement": "They agree on its sign, and span 0.42 eV (32% of ωB97M-V's).", "of_which_eV": {"zero-point": 0.09, "spin–orbit": 0.0}}, "anion's_vertical_detachment_energy": {"eV": {"ωB97M-V": 2.01, "PBE0-D3(BJ)": 1.87, "r²SCAN-D4": 1.68, "B2GP-PLYP-D3(BJ)": 1.52}, "agreement": "They agree on its sign, and span 0.49 eV (24% of ωB97M-V's).", "of_which_eV": {"spin–orbit": 0.0}}, "the_ion's_relaxation_from_the_neutral's_structure_in_ωB97M-V_eV": -0.99, "the_extra_electron's_orbital_in_the_relaxed_anion_in_ωB97M-V": {"percent_on": {"Mo 4d": 64, "F 2p": 12, "Mo 5s": 8, "N 2p": 7, "beyond the free atoms' filled and partly filled shells": 5}, "rms_radius_Å": 1.5, "without_that_electron_it_is_a": "singlet"}}, "breaking": {"a_threshold_is": "The least energy that an electron has to bring, for two parts at rest in their lowest forms. An ion can appear later than that, since no barrier or rate of breaking is calculated, and attachment happens only at the molecule's resonances, which aren't calculated either. A negative threshold means that the step gives out energy. To break a bond into neutrals or an ion pair, an electron usually has to excite the molecule first, which can take several eV more than the energy given. Only the breaks that are listed were calculated, and another, such as one within a ligand or the loss of H2 or HX, may need less.", "breaks": [{"parts": [{"species": "Mo(NtBu)F2", "name": "(tert-butylimido)difluoromolybdenum", "spins": {"Mo(NtBu)F2": "triplet", "Mo(NtBu)F2⁺": "doublet", "Mo(NtBu)F2⁻": "doublet"}, "in_ωB97M-V_eV": {"adiabatic ionisation energy": 7.93, "adiabatic electron affinity": 1.29}}, {"species": "NtBu", "name": "tert-butylnitrene", "spins": {"NtBu": "triplet", "NtBu⁺": "doublet", "NtBu⁻": "doublet"}, "in_ωB97M-V_eV": {"adiabatic ionisation energy, to NtBu⁺ (rearranged)": 6.0, "adiabatic electron affinity": 0.28}, "notes": ["NtBu⁺ has 1 stretched or broken C–C bond (2.60 Å) and 1 new C–N contact at a bonding distance (1.42 Å)."]}], "thresholds": [{"bond dissociation energy at 0 K": "Mo(NtBu)2F2 → Mo(NtBu)F2 + NtBu", "eV": {"ωB97M-V": 4.34, "PBE0-D3(BJ)": 4.43, "r²SCAN-D4": 4.62, "B2GP-PLYP-D3(BJ)": 5.18}, "agreement": "They agree on its sign, and span 0.84 eV (19% of ωB97M-V's).", "of_which_eV": {"zero-point": -0.16, "spin–orbit": 0.0}}, {"dissociative ionisation": "e⁻ + Mo(NtBu)2F2 → Mo(NtBu)F2⁺ + NtBu + 2 e⁻", "eV": {"ωB97M-V": 12.27, "PBE0-D3(BJ)": 12.26, "r²SCAN-D4": 12.25, "B2GP-PLYP-D3(BJ)": 12.95}, "agreement": "They agree on its sign, and span 0.70 eV (6% of ωB97M-V's).", "of_which_eV": {"zero-point": -0.13, "spin–orbit": 0.0}, "dissociation_energy_of_Mo(NtBu)2F2⁺_into_these_in_ωB97M-V_eV": 4.03}, {"dissociative ionisation": "e⁻ + Mo(NtBu)2F2 → Mo(NtBu)F2 + NtBu⁺ (rearranged) + 2 e⁻", "eV": {"ωB97M-V": 10.34, "PBE0-D3(BJ)": 10.35, "r²SCAN-D4": 10.52, "B2GP-PLYP-D3(BJ)": 11.19}, "agreement": "They agree on its sign, and span 0.85 eV (8% of ωB97M-V's).", "of_which_eV": {"zero-point": -0.16, "spin–orbit": 0.0}, "dissociation_energy_of_Mo(NtBu)2F2⁺_into_these_in_ωB97M-V_eV": 2.11}, {"dissociative attachment": "e⁻ + Mo(NtBu)2F2 → Mo(NtBu)F2⁻ + NtBu", "eV": {"ωB97M-V": 3.04, "PBE0-D3(BJ)": 3.34, "r²SCAN-D4": 3.52, "B2GP-PLYP-D3(BJ)": 3.89}, "agreement": "They agree on its sign, and span 0.85 eV (28% of ωB97M-V's).", "of_which_eV": {"zero-point": -0.19, "spin–orbit": 0.0}, "dissociation_energy_of_Mo(NtBu)2F2⁻_into_these_in_ωB97M-V_eV": 4.34}, {"dissociative attachment": "e⁻ + Mo(NtBu)2F2 → Mo(NtBu)F2 + NtBu⁻", "eV": {"ωB97M-V": 4.06, "PBE0-D3(BJ)": 4.22, "r²SCAN-D4": 4.33, "B2GP-PLYP-D3(BJ)": 4.94}, "agreement": "They agree on its sign, and span 0.88 eV (22% of ωB97M-V's).", "of_which_eV": {"zero-point": -0.24, "spin–orbit": 0.0}, "dissociation_energy_of_Mo(NtBu)2F2⁻_into_these_in_ωB97M-V_eV": 5.36}, {"ion pair": "e⁻ + Mo(NtBu)2F2 → Mo(NtBu)F2⁻ + NtBu⁺ (rearranged) + e⁻", "eV": {"ωB97M-V": 9.05, "PBE0-D3(BJ)": 9.26, "r²SCAN-D4": 9.42, "B2GP-PLYP-D3(BJ)": 9.89}, "agreement": "They agree on its sign, and span 0.84 eV (9% of ωB97M-V's).", "of_which_eV": {"zero-point": -0.19, "spin–orbit": 0.0}}]}, {"parts": [{"species": "Mo(NtBu)2F", "name": "bis(tert-butylimido)fluoromolybdenum", "spins": {"Mo(NtBu)2F": "doublet"}, "notes": ["Its ions weren't calculated here."]}, {"species": "F", "name": "fluorine atom", "spins": {"F": "doublet", "F⁺": "triplet", "F⁻": "singlet"}, "in_ωB97M-V_eV": {"adiabatic ionisation energy": 17.43, "adiabatic electron affinity": 3.34}}], "thresholds": [{"bond dissociation energy at 0 K": "Mo(NtBu)2F2 → Mo(NtBu)2F + F", "eV": {"ωB97M-V": 5.37, "PBE0-D3(BJ)": 5.36, "r²SCAN-D4": 5.6, "B2GP-PLYP-D3(BJ)": 5.69}, "agreement": "They agree on its sign, and span 0.33 eV (6% of ωB97M-V's).", "of_which_eV": {"zero-point": -0.09, "spin–orbit": 0.0}}, {"dissociative ionisation": "e⁻ + Mo(NtBu)2F2 → Mo(NtBu)2F + F⁺ + 2 e⁻", "eV": {"ωB97M-V": 22.8, "PBE0-D3(BJ)": 22.79, "r²SCAN-D4": 23.12, "B2GP-PLYP-D3(BJ)": 23.06}, "agreement": "They agree on its sign, and span 0.33 eV (1% of ωB97M-V's).", "of_which_eV": {"zero-point": -0.09, "spin–orbit": 0.0}, "dissociation_energy_of_Mo(NtBu)2F2⁺_into_these_in_ωB97M-V_eV": 14.56}, {"dissociative attachment": "e⁻ + Mo(NtBu)2F2 → Mo(NtBu)2F + F⁻", "eV": {"ωB97M-V": 2.03, "PBE0-D3(BJ)": 2.14, "r²SCAN-D4": 2.31, "B2GP-PLYP-D3(BJ)": 2.34}, "agreement": "They agree on its sign, and span 0.31 eV (15% of ωB97M-V's).", "of_which_eV": {"zero-point": -0.09, "spin–orbit": 0.0}, "dissociation_energy_of_Mo(NtBu)2F2⁻_into_these_in_ωB97M-V_eV": 3.33}]}], "notes": ["Some or all of the channels that give an ion of Mo(NtBu)2F are missing here, and they may need much less than those given."]}, "structures": [{"species": "Mo(NtBu)2F2", "spin": "singlet", "in_ωB97X-D3(BJ)": {"parts": [{"part": "Mo", "count": 1, "Hirshfeld_charge_e": 0.87}, {"part": "NtBu", "count": 2, "distances_Å": {"Mo–N": 1.708}, "Hirshfeld_charge_e": -0.15}, {"part": "F", "count": 2, "distances_Å": {"Mo–F": 1.877}, "Hirshfeld_charge_e": -0.28}], "angles_degrees": {"F–Mo–F": [115], "F–Mo–N": [108], "N–Mo–N": [110]}, "zero_point_energy_eV": 7.075, "atoms_Å": "Mo 0.000 0.000 0.000; C -2.268 2.977 0.261; C -0.757 3.026 0.004; C -0.452 3.536 -1.410; C -0.066 3.908 1.054; N -0.209 1.690 0.137; H -2.698 3.990 0.210; H -2.771 2.350 -0.489; H -2.474 2.558 1.258; H 0.634 3.544 -1.589; H -0.835 4.561 -1.537; H -0.920 2.891 -2.167; H -0.258 3.522 2.066; H 1.022 3.920 0.889; H -0.443 4.941 0.993; C -2.321 -2.179 -2.489; C -2.419 -0.810 -1.800; C -3.656 -0.752 -0.894; C -2.448 0.311 -2.845; N -1.241 -0.663 -0.968; H -3.201 -2.350 -3.129; H -2.268 -2.983 -1.740; H -1.417 -2.229 -3.115; H -4.573 -0.888 -1.489; H -3.713 0.217 -0.377; H -3.611 -1.546 -0.133; H -1.527 0.299 -3.448; H -2.535 1.293 -2.361; H -3.309 0.181 -3.520; F 1.635 -0.316 -0.867; F -0.158 -0.735 1.721"}}, {"species": "Mo(NtBu)2F2⁺", "spin": "doublet", "⟨S²⟩_in_ωB97M-V": 0.82, "starts_relaxed": {"by the learned potential": 36, "by DFT": 3}, "in_ωB97X-D3(BJ)": {"parts": [{"part": "Mo", "count": 1, "Hirshfeld_charge_e": 1.01, "Hirshfeld_spin": -0.22}, {"part": "NtBu", "count": 2, "distances_Å": {"Mo–N": 1.727}, "Hirshfeld_charge_e": 0.21, "Hirshfeld_spin": 0.62}, {"part": "F", "count": 2, "distances_Å": {"Mo–F": 1.836}, "Hirshfeld_charge_e": -0.21, "Hirshfeld_spin": -0.01}], "angles_degrees": {"F–Mo–F": [118], "F–Mo–N": [110], "N–Mo–N": [98]}, "zero_point_energy_eV": 7.022, "atoms_Å": "Mo 0.000 0.000 0.000; C 3.383 1.590 -1.171; C 2.233 2.216 -0.368; C 2.681 2.710 1.012; C 1.537 3.336 -1.172; N 1.231 1.197 -0.176; H 3.846 0.762 -0.613; H 3.030 1.216 -2.143; H 4.151 2.356 -1.349; H 3.134 1.893 1.593; H 3.434 3.501 0.884; H 1.833 3.124 1.577; H 2.271 4.136 -1.347; H 1.186 2.965 -2.147; H 0.689 3.757 -0.613; C 2.909 -1.454 2.097; C 1.797 -2.226 1.361; C 0.894 -2.978 2.356; C 2.360 -3.153 0.279; N 0.977 -1.223 0.728; H 3.525 -0.882 1.387; H 3.556 -2.183 2.607; H 2.487 -0.772 2.849; H 0.469 -2.291 3.103; H 1.503 -3.731 2.878; H 0.078 -3.497 1.833; H 2.992 -3.920 0.751; H 1.550 -3.660 -0.266; H 2.976 -2.591 -0.439; F -0.563 -0.557 -1.656; F -1.271 0.577 1.193"}}, {"species": "Mo(NtBu)2F2⁻", "spin": "doublet", "⟨S²⟩_in_ωB97M-V": 0.76, "starts_relaxed": {"by the learned potential": 36, "by DFT": 3}, "in_ωB97X-D3(BJ)": {"parts": [{"part": "Mo", "count": 1, "Hirshfeld_charge_e": 0.66, "Hirshfeld_spin": 0.86}, {"part": "NtBu", "count": 2, "distances_Å": {"Mo–N": 1.748}, "Hirshfeld_charge_e": -0.43, "Hirshfeld_spin": 0.0}, {"part": "F", "count": 2, "distances_Å": {"Mo–F": 1.967}, "Hirshfeld_charge_e": -0.39, "Hirshfeld_spin": 0.06}], "angles_degrees": {"F–Mo–F": [85], "F–Mo–N": [114], "N–Mo–N": [113]}, "zero_point_energy_eV": 6.982, "atoms_Å": "Mo 0.000 0.000 0.000; C -2.195 3.112 0.294; C -0.669 3.084 0.110; C -0.296 3.678 -1.258; C 0.005 3.894 1.232; N -0.205 1.727 0.168; H -2.588 4.145 0.264; H -2.678 2.524 -0.501; H -2.464 2.657 1.260; H 0.795 3.628 -1.403; H -0.620 4.730 -1.343; H -0.769 3.091 -2.061; H -0.237 3.449 2.211; H 1.099 3.866 1.110; H -0.328 4.948 1.228; C -2.320 -2.381 -2.389; C -2.429 -0.981 -1.757; C -3.680 -0.907 -0.867; C -2.511 0.083 -2.864; N -1.268 -0.740 -0.949; H -3.194 -2.607 -3.027; H -2.249 -3.144 -1.599; H -1.407 -2.444 -3.002; H -4.600 -1.102 -1.446; H -3.752 0.090 -0.405; H -3.607 -1.649 -0.055; H -1.601 0.049 -3.483; H -2.572 1.086 -2.414; H -3.391 -0.073 -3.513; F 1.812 -0.552 -0.529; F 0.398 -0.925 1.690"}}], "notes_on_the_results": {"doubts": ["The double hybrid lies 0.68 eV outside the other functionals' range for e⁻ + Mo(NtBu)2F2 → Mo(NtBu)F2⁺ + NtBu + 2 e⁻ (and over 0.6 eV for 2 more thresholds). Either side may be wrong, as where one determinant describes a species badly.", "In the reference determinant of B2GP-PLYP-D3(BJ), Mo(NtBu)2F2⁺ is a mixture of spins (⟨S²⟩ is 1.04, against 0.75 for a pure doublet), which makes B2GP-PLYP-D3(BJ) less sure.", "In the reference determinant of B2GP-PLYP-D3(BJ), Mo(NtBu)F2⁺ is a mixture of spins (⟨S²⟩ is 0.90, against 0.75 for a pure doublet), which makes B2GP-PLYP-D3(BJ) less sure.", "In the reference determinant of B2GP-PLYP-D3(BJ), Mo(NtBu)2F2⁺ at the neutral's structure is a mixture of spins (⟨S²⟩ is 1.03, against 0.75 for a pure doublet), which makes B2GP-PLYP-D3(BJ) less sure."]}, "run_times": ["ωB97X-D3(BJ) relaxations of a neutral species, with its vibrations, and its single points in four functionals and with spin–orbit coupling, and its ions at that structure, its Hartree–Fock orbitals and its dipole in small fields, in PySCF (31 atoms): 3,795 s on 16 vCPUs (Intel Xeon).", "search over the ions' shapes, conformers and spins, with the learned potential OrbMol-v2, 3 runs (14 to 31 atoms): 88 to 272 s each on 4 vCPUs (AMD EPYC).", "ωB97X-D3(BJ) relaxations of a cation, with its vibrations, and its single points in four functionals and with spin–orbit coupling, in PySCF (31 atoms): 2,863 s on 16 vCPUs (AMD EPYC).", "ωB97X-D3(BJ) relaxations of an anion, with its vibrations, and its single points in four functionals and with spin–orbit coupling, in PySCF (31 atoms): 3,828 s on 16 vCPUs (AMD EPYC).", "search over shapes, conformers and spins, with the learned potential OrbMol-v2, 2 runs (14 to 17 atoms): 24 to 72 s each on 4 vCPUs (AMD EPYC).", "ωB97X-D3(BJ) relaxations of a neutral species, with its vibrations, and its single points in four functionals and with spin–orbit coupling, and its ions at that structure, its Hartree–Fock orbitals and its dipole in small fields, in PySCF (17 atoms): 1,883 s on 8 vCPUs (AMD EPYC).", "ωB97X-D3(BJ) relaxations of a cation, with its vibrations, and its single points in four functionals and with spin–orbit coupling, in PySCF (17 atoms): 1,156 s on 8 vCPUs (AMD EPYC).", "ωB97X-D3(BJ) relaxations of an anion, with its vibrations, and its single points in four functionals and with spin–orbit coupling, in PySCF (17 atoms): 3,078 s on 8 vCPUs (AMD EPYC).", "ωB97X-D3(BJ) relaxations of a neutral species, with its vibrations, and its single points in four functionals and with spin–orbit coupling, and its ions at that structure, its Hartree–Fock orbitals and its dipole in small fields, in PySCF, 2 runs (1 to 14 atoms): 14 to 732 s each on 4 vCPUs (AMD EPYC).", "ωB97X-D3(BJ) relaxations of a cation, with its vibrations, and its single points in four functionals and with spin–orbit coupling, in PySCF, 2 runs (1 to 14 atoms): 10 to 588 s each on 4 vCPUs (AMD EPYC).", "ωB97X-D3(BJ) relaxations of an anion, with its vibrations, and its single points in four functionals and with spin–orbit coupling, in PySCF, 2 runs (1 to 14 atoms): 13 to 656 s each on 4 vCPUs (AMD EPYC).", "ωB97X-D3(BJ) relaxations of a neutral species, with its vibrations, and its single points in four functionals and with spin–orbit coupling, in PySCF (30 atoms): 2,812 s on 16 vCPUs (Intel Xeon)."]}